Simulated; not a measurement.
{"formula": "CaLaPdAg", "space_group": "F-43m", "property": "Bader charges", "method": {"name": "r²SCAN, with Bader's analysis of the density", "program": "our DFT code", "known_error": "In our tests on over 100 crystals, our DFT code's and VASP's mean charges of an element differed by 0.01 e in the median, and by about 0.3 e at most, in perchlorates, where our DFT code's match a calculation with all the electrons."}, "notes": ["A Bader charge is not an oxidation state: in a salt it's usually smaller, and in an alloy it also counts how the atoms share the space.", "Our own script averages the atoms' charges, and gives any maximum of the density on a bond between two like atoms of a non-metal or metalloid to those atoms.", "Electrons between the atoms, as in an electride, count as an atom's unless the density has a maximum there."], "values": {"mean_charges_e": {"Ca": 1.32, "La": 1.38, "Pd": -1.54, "Ag": -1.16}, "mean_basin_volumes_Å3": {"Ca": 14.5, "La": 23.5, "Pd": 31.4, "Ag": 29.4}}, "structure": {"cell": {"a": 7.339}, "sites": [["Ca", "4a", 0, 0, 0], ["La", "4b", 0.5, 0.5, 0.5], ["Pd", "4c", 0.25, 0.25, 0.25], ["Ag", "4d", 0.75, 0.75, 0.75]], "relaxed_in": "r²SCAN", "starting_structure": "a calculated one from the Alexandria database"}, "ground_state": {"method": "r²SCAN", "program": "our DFT code", "energy_above_hull_meV_per_atom": 66, "magnetic_order": "none"}, "run_times": {"this_property": ["Our DFT code, r²SCAN single point with Bader charges (4 atoms, 13×13×13 k-mesh): 15 s on 4 vCPUs (AMD EPYC)."]}}